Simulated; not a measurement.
{"formula": "Cu3PSe3S", "space_group": "Cm", "property": "quasiparticle band gap", "method": {"name": "G₀W₀ from r²SCAN with the DFT code's correction for the incomplete basis, without phonons or spin–orbit coupling, but for the values that name the coupling", "program": "The DFT code, with the basis correction from", "known_error": "In our tests on 40 compounds of Cu, G₀W₀ from r²SCAN with the basis correction and the self-energy's diagonal alone missed 26 measured band gaps by 0.3 eV on average (by 14% in the median) and by 0.8 at worst, and was too wide in 6 and too narrow in 20. It lay from 0.19 eV below to 0.78 eV above the 14 measured optical gaps, which excitons can lower, and differed from them by 7% in the median. Spin–orbit coupling was included in those tests."}, "notes": ["For the gap with spin–orbit coupling, each band edge is moved as the coupling moves it in r²SCAN.", "Coordinates of k are in the reciprocal axes of the conventional cell."], "structure": {"cell": {"a": 7.631, "b": 7.695, "c": 6.525, "beta": 125.21}, "sites": [["Cu", "2a", 0, 0, 0], ["Cu", "4b", 0.0215, 0.2646, 0.5257], ["P", "2a", 0.5215, 0, 0.0083], ["Se", "2a", 0.1551, 0, 0.7593], ["Se", "4b", 0.1388, 0.2603, 0.2568], ["S", "2a", 0.6315, 0, 0.7748]], "relaxed_in": "r²SCAN", "starting_structure": "a calculated one from the Open Quantum Materials Database"}, "values": {"band_gap_eV": 1.02, "gap_type": "indirect", "valence_top_at": "Γ", "conduction_bottom_at": "zone-boundary point k = (0, 1, 0)", "least_direct_gap_eV": 1.1, "least_direct_gap_at": "Γ", "numerical_error_eV": 0.25, "quasiparticle_weight_at_valence_top": 0.69, "quasiparticle_weight_at_conduction_bottom": 0.73, "gap_between_the_same_states_in_r²SCAN_eV": 0.43, "gap_between_the_same_states_with_bare_exchange_eV": null, "band_gap_with_spin_orbit_eV": 1.0, "least_direct_gap_with_spin_orbit_eV": 1.08}, "ground_state": {"method": "r²SCAN", "program": "dft", "energy_above_hull_meV_per_atom": 11, "band_gap_eV": 0.43, "magnetic_order": "none"}, "notes_on_the_results": {"notes": ["On 75 k-points, with the screening and the empty bands cut off at 100 eV, G₀W₀'s gap is an unconverged 0.72 eV between the final edge states. Extrapolating the mesh, from 32 and 75 points, changes that by +0.05 eV. The DFT code's own correction for the incomplete basis, taken from two further runs on that finer mesh, one without it and one with it and with the program's own choice of bands and screening cutoff, changes it by +0.25 eV. An edge lies between the mesh's points, where the correction is interpolated. The numerical error is about ±0.25 eV, mostly from the basis. The basis's share of that error isn't measured for this crystal, but is taken as 40% of the correction, and at least 0.25 eV.", "An edge lies at a k-point that only the coarser mesh has, so the gap with bare exchange isn't given.", "The compact d levels of Cu converge very slowly with the basis in GW, so where they form a band edge, the gap rests on the DFT code's correction for that basis, and may be off by a few tenths of an eV.", "As is usual, this G₀W₀ takes only the self-energy's diagonal, and linearises the quasiparticle equation. The weights Z are from the runs without the basis correction.", "The DFT code gives the quasiparticle levels and their correction for the basis, and our own scripts extrapolate them in k-points and interpolate them onto a denser mesh of k-points.", "The remaining notes are on the crystal's structure and ground state.", "The crystal lies 11 meV per atom above another structure of this formula, one from our own calculations in space group Pmn2_1."]}, "run_times": {"this_property": ["G₀W₀@r²SCAN quasiparticle energies with their ground state (8 atoms, 32 k-points, 413 bands, 100 eV screening cutoff): 33 s on 4 vCPUs (AMD EPYC).", "G₀W₀@r²SCAN quasiparticle energies with their ground state (8 atoms, 75 k-points, 413 bands, 100 eV screening cutoff): 58 s on 16 vCPUs (AMD EPYC).", "r²SCAN single point with band energies, 2 runs (8 atoms, 128 k-points): 27 s (bands at 1 k-point) and 31 s (bands at 29 k-points) on 4 vCPUs (AMD EPYC).", "G₀W₀@r²SCAN quasiparticle energies without the basis correction, with their ground state (8 atoms, 75 k-points, 413 bands, 100 eV screening cutoff): 2.5 min on 4 vCPUs (Intel Xeon).", "G₀W₀@r²SCAN quasiparticle energies with the basis correction, with their ground state (8 atoms, 75 k-points, 279 bands, 100 eV screening cutoff): 2.6 min on 4 vCPUs (Intel Xeon).", "r²SCAN+SOC single point with band energies (8 atoms, 100 k-points, with a search for the band edges over many further k-points): 28 s on 16 vCPUs (AMD EPYC).", "Together these used 49 vCPU-minutes."]}}